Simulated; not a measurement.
{"formula": "MnNi3Ge2", "space_group": "P6_3/mmc", "property": "optical response and colour of a metal", "method": {"name": "r²SCAN", "program": "dft", "known_error": "In our tests on 21 metals, its reflectance near 633 nm missed the measured one by 4 percentage points in the median, but by 19 to 28 in copper, TiN and AuAl₂, and in an earlier test by 38 in VN."}, "notes": ["The spectrum is that of independent particles, without local fields or spin–orbit coupling. The free electrons' damping isn't calculated, but taken as 0.1 eV. The transitions between bands are smeared by 0.1 eV, and their lifetimes, which would smooth peaks and dips, are left out.", "A reflectance is a flat surface's at normal incidence, and the colour is that of its mirror reflection in daylight. They and ε are means over polarisations. The film is free-standing and has that mean ε, and the sunlight is AM1.5G. The sphere is far smaller than the wavelength, and a value for a range is a mean over photon energy.", "These are the figures of the magnetic order that is given, and can change much with that order. The plasma energy and colour can be far off if the moments are false.", "The lowest plasmon is taken as the first energy at which ε₁ rises through zero with an ε₂ under 2, or under 5 if that zero is sharp. The strongest peak of energy loss can lie far higher. Over 8 eV ε₁ often grazes zero, so the plasmon can be many eV wide, and another zero could have counted. Its energy hasn't been tested against measurement.", "The remaining notes are on the crystal's structure and ground state.", "r²SCAN can give a metal moments that are too large, or that the real one lacks, and can choose the wrong order."], "structure": {"cell": {"a": 4.012, "c": 10.658}, "sites": [["Mn", "2b", 0, 0, 0.25], ["Ni", "2a", 0, 0, 0], ["Ni", "4f", "1/3", "2/3", 0.1268], ["Ge", "4f", "1/3", "2/3", 0.6048]], "relaxed_in": "r²SCAN", "starting_structure": "a calculated one from the Alexandria database"}, "values": {"unscreened_plasma_energy_of_free_electrons_eV": 4.51, "least_unscreened_plasma_energy_over_polarisations_eV": 2.83, "polarisation_of_plasmon_and_onset": "across c", "lowest_plasmon_eV": 19.01, "interband_onset_eV": null, "reflectance_percent": {"450 nm": 44, "550 nm": 51, "633 nm": 59, "650 nm": 60}, "permittivity_at_633_nm": {"ε1": -5.3, "ε2": 18}, "interband_ε2": {"0.5 eV": 49, "0.75 eV": 28, "1 eV": 31, "1.25 eV": 36, "1.5 eV": 24, "2 eV": 17, "3 eV": 13, "5 eV": 10}, "plasmonic_quality_−ε1/ε2_at_633_nm": 0.29, "colour_CIELAB": {"L*": 77, "a*": 2, "b*": 7, "C*": 8}, "sunlight_absorbed_by_an_opaque_piece_percent": 41, "daylight_through_a_10_nm_film_percent": 29, "width_of_hyperbolic_range_eV": 0.0, "absorption_of_a_small_sphere_in_water_um2_per_um3": {"400 to 700 nm": 17, "700 to 1350 nm": 5.1}, "mean_interband_ε2_from_800_to_2500_nm": 32}, "ground_state": {"method": "r²SCAN", "program": "dft", "energy_above_hull_meV_per_atom": 29, "magnetic_order": "antiferromagnetic"}, "notes_on_the_results": {"notes": ["The free electrons' plasma energy is 4.51 eV (5.1 across c and 2.8 along c). The plasmon is given for light polarised across c, where the crystal conducts best. That polarisation's ε₁ first rises through zero at 1.57 eV, but with an ε₂ of 21 that is too damped to count as a plasmon. The lowest zero that is sharp, or has little loss, is the plasmon at 19.01 eV.", "Up to 8 eV, the mean ε₂ of the transitions between bands has a local peak of 11 at 6.2 eV. For light polarised across c, the ε₂ of the transitions between bands is already over 1 at 0.3 eV, the lowest energy that is looked at, so no onset is given. A clear window, in which it stays under 1 just above the plasmon, is looked for only where the plasmon lies under 5 eV.", "The absorption of a small sphere of it in water has no strong, clear peak between 0.5 and 5 eV, but rises to 44 μm² per μm³ by 5 eV. The sphere's plasmon needs ε₁ near −3.5 and a small ε₂.", "From 0.72 eV to 1.30 eV, ε₁ is negative for one polarisation and positive for another, and that is the widest of several such stretches. But to count as hyperbolic it has to be larger in size than ε₂ in both, and no such range is 0.05 eV wide. Within that stretch it comes nearest at 0.84 eV, where ε is −24 + 26i across c and 17 + 39i along c."]}, "run_times": {"this_property": ["r²SCAN single point with independent-particle optics (12 atoms, 720 k-points, 188 bands, k·p interpolation between the k-points, spin-polarised): 1.9 min on 16 vCPUs (AMD EPYC)."]}}